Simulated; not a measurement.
{"formula": "CeO2", "space_group": "Fm-3m", "property": "relaxed structure and ground state", "method": {"name": "vdW-DF-cx", "program": "VASP 6.6.1", "in_general": "The crystal is relaxed with density functional theory in VASP, a plane-wave PAW code, using vdW-DF-cx, a nonlocal van der Waals functional, with spin. DFT starts from a learned potential's guess (PET-MAD or PET-OMat) where that lies near the starting structure, and from the starting structure too where the guess goes far. A few collinear magnetic orders are tried wherever a moment survives, and the relaxation keeps the starting symmetry unless such an order lowers it. All this is at 0 K, for perfectly ordered crystals, without zero-point energy, spin–orbit coupling or a Hubbard U. VASP gives the energies, forces and stresses, and our own optimiser moves the atoms and the cell, with the stress corrected for the finite cutoff."}, "structure": {"cell": {"a": 5.419}, "sites": [["Ce", "4a", 0, 0, 0], ["O", "8c", 0.25, 0.25, 0.25]], "relaxed_in": "vdW-DF-cx", "starting_structure": "a measured one from the Crystallography Open Database", "before_relaxation": {"space_group": "Fm-3m", "cell": {"a": 5.41}, "sites": [["Ce", "4a", 0, 0, 0], ["O", "8c", 0.25, 0.25, 0.25]]}}, "values": {"volume_Å3_per_atom": 13.26, "density_g_per_cm3": 7.18, "formation_energy_eV_per_atom": -3.546, "band_gap_eV": 1.9, "least_direct_gap_eV": 1.99, "magnetic_order": "none"}, "measured": ["Measured at 295 K: a = 5.410 Å (Artini et al., Inorganic Chemistry, 2015; COD 4343161). The relaxed volume is 0.5% larger."], "notes_on_the_results": {"notes": ["Relaxed CeO₂: space group Fm-3m, 3 atoms in the primitive cell, 13.26 Å³ per atom, 7.18 g/cm³", "Neighbours: Ce has 8 O at 2.35 Å [CeO₈ cube]. O has 4 Ce at 2.35 Å. The shortest Ce–Ce distance is 3.83 Å.", "Formation energy: −3.546 eV per atom, from fcc Ce (space group Fm-3m) and O₂ molecules.", "Magnetism: no moments survive from a start with parallel spins.", "Band gap (vdW-DF-cx): 1.90 eV, indirect, from a point near k = (0.53, 0.53, 0) to L. The least direct gap is 1.99 eV, at a point near k = (0.56, 0.56, 0). Here k is in the reciprocal axes of the conventional cell."]}, "run_times": {"this_calculation": ["VASP, vdW-DF-cx single point, 2 runs (3 atoms): 15 s (5×5×5 k-mesh, spin-polarised, light settings) and 18 s (8×8×8 k-mesh) on 16 vCPUs (AMD EPYC).", "The learned potential PET-OMat, finite-difference Hessian to precondition DFT's relaxation (3 atoms): 9 s on 4 vCPUs (AMD EPYC).", "VASP, vdW-DF-cx relaxation (3 atoms, 5×5×5 k-mesh, 3 steps): 35 s on 16 vCPUs (Intel Xeon).", "VASP, vdW-DF-cx single point with band energies (3 atoms, 6×6×6 k-mesh, bands at 91 k-points): 27 s on 16 vCPUs (AMD EPYC).", "Together these used 26 vCPU-minutes."]}}